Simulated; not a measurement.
{"formula": "Mg5TeSe4", "space_group": "I-4m2", "property": "barrier to an atom's migration", "of": {"atom": "Se", "mechanism": "interstitial", "path": "the easiest"}, "method": {"name": "r²SCAN+rVV10 in a supercell, on paths from nudged elastic bands in the learned potential PET-MAD", "program": "The DFT code, with UPET 0.3.1 and ASE 3.30 for the paths", "known_error": "For insulators' own interstitials we have compared only four barriers with measurements, and plain r²SCAN was 0.2 to 0.4 eV too low for F in three fluorites, and 0.06 for Ag in AgBr."}, "notes": ["The barrier is the least energy, above the lowest form of one isolated interstitial, at which the hops that were found join into an endless path. The energy to make the interstitial, its binding to other defects, and zero-point motion are left out.", "The supercell has 90 atoms and repeats every 12.8 Å, with the crystal's lattice held. The supercell is neutral, but its interstitial may pass charge to the crystal's bands, and a real one may be charged.", "The potential's own figures, the hops' lengths, the neighbours at the saddle and the size corrections come from structures that the learned potential PET-MAD relaxed and DFT didn't. The potential was trained on r²SCAN.", "Each energy has its own size correction, for the strain between the defect and its periodic copies, which the potential finds in a cell of 180 atoms.", "The limiting hop is that of DFT's path, and needn't be the one that sets the potential's own barrier.", "For such a defect a potential can be much farther from DFT than for a simple ion in a salt.", "An element's sites are numbered in the order in which the structure lists them.", "The search follows a limited number of forms and hops, and can miss a lower path.", "Fixed settings of the search for hops, unless a run says otherwise: BFGS relaxes the defect's forms to 0.015 eV/Å or for 150 steps, whichever comes first. Each hop is first relaxed halfway along, in up to 5 of the roomiest ways past the atoms in between. Only hops that may bear on a barrier, and a few more, get a band, by one of those ways. Another way gets one only if its middle lies below that band's top, so a lower way can be missed. A band starts with 5 to 9 images between its ends, and has springs of 1 eV/Å² and the improved tangent. FIRE moves it to 0.3 eV/Å or for 25 steps, and then, with its top image climbing and looser limits for the others, to 0.04 eV/Å or for 80 steps. A band that passes a resting place is split there. A top image that hasn't settled is then moved on its own, by BFGS. A hop is given up if its ends relax to other places, if over 0.12 eV/Å is left on its top image, or if an atom jumps over 2.2 Å between images. In a larger cell BFGS relaxes each form and saddle to 0.01 eV/Å or for 110 steps, with a saddle kept from moving along its unstable mode, or along its band if none is found. It counts as lost there if its fastest atom's distance to one of its 4 nearest neighbours changes by over 0.3 Å. Any band still running 120 minutes into the search is stopped, and so is any relaxation at 180 minutes.", "Fixed settings of the denser bands in PET-MAD: up to 12 hops that still have no saddle, and may decide the easiest path or the barrier that was asked for, get such bands from two starts, and keep the lower. Those have 7 to 35 images between their ends, whatever number the run has set, and springs of 5 eV/Å². FIRE moves them whole for up to 250 steps, and only then do their top images climb, by BFGS. They are given up 220 minutes into the search, and in this potential the search's other two limits on time are 180 minutes longer than usual.", "Fixed settings of DFT's correction of a hop: it takes up to 10 quasi-Newton steps, which start from the potential's force constants and move no atom over 0.2 Å. They end once the next is predicted to change the energy by under 0.02 eV, or 0.06 after the last that is allowed, and that change is added. A saddle whose first forces reach 0.15 eV/Å (rms) is also tested by a step off it, if any step is left.", "The values leave out spin–orbit coupling.", "The remaining notes are on the crystal's structure and ground state.", "The gap in r²SCAN+rVV10 is typically 20 to 30% too narrow, by our tests."], "values": {"barrier_eV": 0.56, "path_crosses_the_crystal": "in the ab plane", "hops_calculated_in_DFT": [{"between": "form C and form C", "length_Å": 1.63, "direction": "in the ab plane", "saddle_above_the_lowest_form_eV": 0.32}, {"between": "form B and form C", "atoms_move_by_Å": [1.8, 1.19], "saddle_above_the_lowest_form_eV": 0.53}, {"between": "form B and form D", "atoms_move_by_Å": [1.64, 0.77], "saddle_above_the_lowest_form_eV": 0.56}, {"between": "form B and form B", "only_turns_in_place": true, "atoms_move_by_Å": [1.5, 0.88], "saddle_above_the_lowest_form_eV": 0.6}, {"between": "form A and form C", "length_Å": 2.05, "saddle_above_the_lowest_form_eV": 0.72}], "energy_above_the_lowest_form_eV": {"form A": 0.0, "form B": 0.13}, "neighbours_of_the_atom_that_moves_farthest": {"at_the_limiting_saddle": "2 Mg at 2.47 to 2.52 Å and 1 Se at 2.36 Å", "nearest_other_atom_there": "Se at 3.49 Å", "nearest_Mg_there_had_they_not_moved": "1.92 to 2.31 Å"}, "size_correction_in_the_barrier_eV": -0.03, "by_the_learned_potential_alone": {"barrier_eV": 0.64, "energies_along_the_limiting_hop_without_size_correction_eV": [0.14, 0.22, 0.46, 0.65, 0.51, 0.32, 0.21], "limiting_hop_bows_by_Å": 0.4}}, "structure": {"cell": {"a": 4.274, "c": 29.988}, "sites": [["Mg", "2a", 0, 0, 0], ["Mg", "4e", 0, 0, 0.1925], ["Mg", "4e", 0, 0, 0.4041], ["Te", "2c", 0, 0.5, 0.25], ["Se", "4f", 0, 0.5, 0.048], ["Se", "4f", 0, 0.5, 0.6441]], "relaxed_in": "r²SCAN+rVV10", "starting_structure": "a calculated one, made by putting other elements into a structure from the Materials Project or the Crystallography Open Database and relaxing it with the learned potential PET-OMat"}, "ground_state": {"method": "r²SCAN+rVV10", "program": "dft", "energy_above_hull_meV_per_atom": 30, "magnetic_order": "none"}, "notes_on_the_results": {"notes": ["As the potential relaxes it, without DFT, the interstitial can rest in several forms. Form A is at (0.00, 0.20, 0.26), with 3 Mg at 2.50 to 2.69 Å and 1 Te at 2.63 Å (1 atom of Te has moved 1.4 Å). Form B, which is 0.14 eV higher, is a pair of Se atoms 2.43 Å apart, in place of one on a site of Se2. Form C, which is 0.23 eV higher, is at (0.18, 0.44, 0.21), with 2 Mg at 2.46 to 2.56 Å and 1 Te at 2.56 Å (1 atom of Te has moved 1.2 Å). Form D, which is 0.20 eV higher, is a pair of Se atoms 2.41 Å apart, in place of one on a site of Se2.", "The search found no way from form A onto the endless path that is as low as the path itself, whose forms lie about 0.1 eV or more above that one. That difference is part of the barrier, which therefore suits interstitials that have had time to settle among their forms. One that is already on the path moves more easily. For the lowest interstitial, the limiting saddle, the other form and the other saddles, DFT's energy is that of a structure which the potential relaxed and DFT didn't, since DFT's forces on it were already small. As the potential relaxes it, form C has equivalent places 0.5 Å apart, which the search counts as one. No saddle was sought for the step between them, so if the path needs that step, the barrier may be higher.", "The interstitial and the saddle were both started with a spin, and ended with none.", "On the potential's interstitial and saddle, r²SCAN+rVV10 found forces of 0.03 eV/Å (rms), for which the change from relaxing, under 0.02 eV, was only estimated.", "Of 20 candidate hops, the potential has a finished band for 17. The search dropped 3 of the 20 beforehand, for lying over about 5 eV halfway or for sliding to another resting place. With no correction for the cell's size, it has the limiting hop's top at 0.65 eV. The lowest hops that this calculation left to the potential are one from form A to form A, of 1.74 Å along a, with its top at 0.42 eV; one from form B to form B, in which 2 atoms move together, by 1.90 and 1.67 Å, at 0.67 eV; one from form B to form B, of 1.69 Å along a, at 0.67 eV.", "Joining hops into one network in all three directions takes 0.74 eV, by a calculation that rests partly on structures which only the potential relaxed.", "In the supercell the potential has 0.61 eV for the saddle that limits its own easiest path, and on the same structures, with no atom moved, a second potential, PET-OMat, has 0.53 eV."]}, "run_times": {"this_property": ["The learned potential PET-MAD, relaxations and nudged elastic bands for an interstitial's hops, then single points of the smaller cell in PET-OMat (91 atoms, at least 17 paths, minima and saddles relaxed again with 181 atoms): 61 min on 16 vCPUs (AMD EPYC).", "The learned potential PET-MAD, finite-difference Hessian to precondition DFT's steps, 7 runs (91 atoms): 72 s to 1.9 min each on 4 vCPUs (Intel Xeon), summing to 11 min.", "r²SCAN+rVV10 single point, 7 runs (91 atoms, 1 k-point, spin-polarised): 30 to 77 s each on 16 vCPUs, summing to 7.0 min.", "Together these used 19 vCPU-hours."]}}